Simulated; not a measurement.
{"formula": "Bi2CuHfS5", "space_group": "Cmc2_1", "property": "electric field gradients and quadrupole couplings", "method": {"name": "r²SCAN+rVV10", "program": "dft", "known_error": "In our tests on 74 crystals, 83 quadrupole couplings of various elements lay typically 10% from the measured ones, and within 25% four times in five, though small ones can be far off."}, "notes": ["The gradients are for atoms at rest. Vzz is the tensor's principal value of largest size. A coupling is the size of eQVzz/h, for the isotope's tabulated quadrupole moment Q (Stone, IAEA, INDC(NDS)-0833, 2021, and for Bi arXiv:2503.19488). A site's number counts its element's sites in the structure's order. The gradients are calculated with harder PAW data than usual, which can change the gradients at elements other than Bi by about a tenth.", "Spin–orbit coupling is left out, which can move the gradients at and beside Bi and Hf. In our tests it moved some heavy elements' by next to nothing, and Bi's in Bi₂Se₃ by over half."], "caution": "Some of these results are doubtful; see the notes after them.", "values": {"sites": {"Bi1": {"Vzz_1e21_V_per_m2": 44.2, "asymmetry": 0.72, "Vzz_axis": "towards a neighbouring S", "isotope": "209Bi", "quadrupole_coupling_size_MHz": 451, "highest_NQR_line_MHz": 71.9}, "Bi2": {"Vzz_1e21_V_per_m2": -12.8, "asymmetry": 0.99, "isotope": "209Bi", "quadrupole_coupling_size_MHz": 131, "highest_NQR_line_MHz": 20.0}, "Cu": {"Vzz_1e21_V_per_m2": 4.48, "asymmetry": 0.24, "isotope": "63Cu", "quadrupole_coupling_size_MHz": 23.8, "highest_NQR_line_MHz": 12.0}, "Hf": {"Vzz_1e21_V_per_m2": -4.22, "asymmetry": 0.89, "isotope": "177Hf", "quadrupole_coupling_size_MHz": 344, "highest_NQR_line_MHz": 67.4}, "S1": {"Vzz_1e21_V_per_m2": -3.47, "asymmetry": 0.63, "isotope": "33S", "quadrupole_coupling_size_MHz": 5.82, "highest_NQR_line_MHz": 3.1}, "S2": {"Vzz_1e21_V_per_m2": 3.42, "asymmetry": 0.05, "isotope": "33S", "quadrupole_coupling_size_MHz": 5.74, "highest_NQR_line_MHz": 2.87}, "S3": {"Vzz_1e21_V_per_m2": 4.38, "asymmetry": 0.03, "isotope": "33S", "quadrupole_coupling_size_MHz": 7.36, "highest_NQR_line_MHz": 3.68}, "S4": {"Vzz_1e21_V_per_m2": -9.0, "asymmetry": 0.41, "isotope": "33S", "quadrupole_coupling_size_MHz": 15.1, "highest_NQR_line_MHz": 7.75}, "S5": {"Vzz_1e21_V_per_m2": -7.16, "asymmetry": 0.28, "isotope": "33S", "quadrupole_coupling_size_MHz": 12.0, "highest_NQR_line_MHz": 6.08}}}, "structure": {"cell": {"a": 3.668, "b": 16.485, "c": 12.799}, "sites": [["Bi", "4a", 0, 0.1116, 0], ["Bi", "4a", 0, 0.1221, 0.3383], ["Cu", "4a", 0, 0.4369, 0.2116], ["Hf", "4a", 0, 0.1891, 0.6345], ["S", "4a", 0, 0.0425, 0.6075], ["S", "4a", 0, 0.2808, 0.9952], ["S", "4a", 0, 0.3055, 0.2697], ["S", "4a", 0, 0.3533, 0.6537], ["S", "4a", 0, 0.4927, 0.8646]], "relaxed_in": "r²SCAN+rVV10", "starting_structure": "a calculated one from the Alexandria database"}, "ground_state": {"method": "r²SCAN+rVV10", "program": "dft", "energy_above_hull_meV_per_atom": 73, "magnetic_order": "none"}, "notes_on_the_results": {"notes": ["By Löwdin's projections, Bi1's p orbital along the axis of Vzz holds 0.67 electrons, and the two across it 0.83 each on average; Bi2's p orbital along the axis of Vzz holds 0.84 electrons, and the two across it 0.74 each on average. These counts move charge from anions to cations, so they compare only between sites with like neighbours, and to about 0.03 electron. In our tests an imbalance of under 0.2 electron followed the gradient poorly.", "At Cu, Hf, S1, S2, S3, S4 and S5, a coarser mesh of k-points may change the gradient by up to a quarter, or by 0.04 × 10²¹ V/m² where it is small.", "Where the asymmetry is near 1, Vzz's sign and axis say little."]}, "run_times": {"this_property": ["r²SCAN+rVV10 single point with electric field gradients, 2 runs (18 atoms, 800 eV cutoff): 65 s (240 k-points) and 4.5 min (480 k-points) on 16 vCPUs.", "r²SCAN+rVV10 single point (18 atoms, 240 k-points): 64 s on 16 vCPUs (Intel Xeon).", "Together these used 1.8 vCPU-hours."]}}